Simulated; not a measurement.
{"material": "amorphous SiO₂/largely crystalline HfO₂ with an oxide layer of 75% P and 25% Zr", "family": "dipole layers between amorphous silica and largely crystalline hafnia", "design": {"dopant": "Zr", "codopant": "P", "share": 75}, "added_cations_1e14_per_cm2": {"P": 5.44, "Zr": 1.81}, "method": "Learned potentials made this structure. NEP89 quenched the two films, and PET-MAD relaxed them, and then, with every mass set to 25 u, melted the middle of the stack at 5000 K, held it at 3200 K for 4.5 ps, cooled it to 1400 K in 9 ps and then to 100 K, and relaxed it. r²SCAN at 500 eV (PAW, Γ point, dipole correction) then relaxed it for up to 12 steps, towards 0.12 eV/Å. Atoms tagged 0 stayed where the potentials put them, and those tagged 2 moved as one body. The undoped stacks' and crystalline oxides' values were calculated beforehand in the DFT code, with the same PAW files. A threshold shift is the vacuum step of a blank, which is the same stack with a layer of HfO₂, less this stack's. In trials with P alone, no chain of bonds joined the silica to the hafnia in 3 of 16 cells. The shift of such a cell is that of two separate faces with the oxide between them, and not of a bonded gate stack.", "check_against_measurements": "This method missed its check: for six elements, differences between mean shifts were 0.32 V off, where 0.25 was allowed and predicting no change gives 0.44. That supports a large change's direction, and not its size. The other quantities are unchecked. No measured shift was compared for P. No measured shift was compared for Zr.", "limits": "There is no silicon channel, gate metal or fixed charge, and the layer was put at the interface by hand. The potentials have no explicit long-range electrostatics. PET-MAD's energies favour large dipoles more than r²SCAN's do, so it probably exaggerates differences between layers. The slab's free faces can set its gap. The melt's height is fixed by an assumed volume for each oxide, which the added thickness mostly repeats.", "note": "This is one small glass. Its step scatters from glass to glass by 0.6 to 1.2 V, depending on the layer, so only the mean of many is a prediction. A state's shares are as the DFT code divides it among the atoms, and another division would give other shares.", "zero_of_the_shifts": "The blank only adds HfO₂ to HfO₂, which should shift nothing, yet its vacuum step lies 0.26 ± 0.05 V from that of the stack with no layer, for an unknown cause. So the zero of these shifts is unsure by about that much, and those from the blank were mostly more negative than the measured ones.", "threshold_shift_of_all_cells_V": {"mean": -0.471, "standard_error": 0.108, "cells": 128, "mean_from_the_stack_with_no_layer": -0.206}, "r2SCAN": {"vacuum_step_hafnia_less_silica_eV": -1.608, "slab_gap_eV": 4.165, "highest_filled_state_shares": {"O": 0.94, "Si": 0.01, "Hf": 0.01, "P": 0.04, "Zr": 0.0}, "lowest_empty_state_shares": {"O": 0.39, "Si": 0.0, "Hf": 0.57, "P": 0.01, "Zr": 0.03}, "threshold_shift_V": 0.18, "largest_force_left_eV_per_angstrom": 0.113, "dopants": {"P": {"effective_coordination_number": 3.94, "oxygen_bond_angstrom": 1.533, "share_of_its_oxygens_on_Si": 0.22, "share_of_its_oxygens_on_Hf": 0.48}, "Zr": {"effective_coordination_number": 5.06, "oxygen_bond_angstrom": 2.059, "share_of_its_oxygens_on_Si": 0.09, "share_of_its_oxygens_on_Hf": 0.55}}, "Si_O_Si_bridges": 45, "oxygens_on_one_Si": 7, "O_O_bonds": 0}, "structure_from_the_learned_potentials": {"cell_angstrom": [10.5, 10.5, 30.0], "elements": "O Si Si Si O O O Si O O O Si Si O Si O Si Si Si O Si O O Si O O O Si Si O O O O O Si O O Si O O Si O O O O Si O O Si O O O O Si O Si O O O Si Si O O Si O O O O O O O O O O O O O O O Hf O O O Hf O O O Hf O O Hf O Hf O O O O Hf O O O Hf O O Hf O O Hf Hf Hf O O O Hf O Hf O O O O O Hf Hf Hf Hf O O O Hf Hf O O Hf O O O Hf Hf Hf O Hf O O O O P O P O O Zr O P O O P O O O O O O P O P O Zr O O O O", "tags": "001111000001101110010001101001100011101001111100110101001111100011011110122121111112121212212111211222211221211221212212121221111222122211212221111111111111111111111111111", "positions_angstrom": [[3.377, 3.662, 5.839], [4.443, 4.417, 6.823], [6.994, 6.341, 9.009], [3.49, 2.407, 11.322], [9.893, 2.632, 11.88], [2.424, 7.428, 11.788], [4.053, 10.207, 8.288], [3.452, 9.07, 7.285], [10.32, 10.194, 5.653], [0.429, 7.787, 6.936], [9.6, 4.135, 7.151], [6.434, 7.208, 13.294], [4.613, 10.269, 9.83], [0.727, 4.237, 5.195], [4.307, 1.456, 13.957], [3.837, 0.986, 10.599], [0.894, 7.688, 11.342], [1.226, 7.245, 8.284], [0.24, 4.218, 8.269], [4.489, 2.386, 15.331], [5.361, 7.169, 6.767], [0.87, 9.965, 8.108], [9.397, 2.346, 5.162], [8.688, 6.37, 11.361], [0.732, 1.204, 9.991], [4.699, 8.564, 6.381], [7.732, 0.076, 11.859], [9.644, 3.925, 5.564], [10.428, 0.563, 8.783], [1.528, 0.603, 12.881], [8.965, 0.071, 9.436], [4.219, 6.012, 6.7], [7.773, 5.666, 7.795], [6.551, 6.678, 5.775], [0.549, 2.616, 10.745], [4.545, 3.528, 10.842], [10.342, 3.653, 9.69], [0.819, 9.331, 6.608], [3.536, 2.38, 12.924], [2.749, 7.837, 8.123], [1.814, 3.294, 6.042], [8.437, 4.784, 11.183], [9.718, 10.489, 13.739], [6.329, 8.891, 13.361], [3.659, 0.191, 14.694], [3.964, 7.366, 11.232], [6.019, 4.172, 6.43], [0.948, 5.666, 8.381], [6.792, 10.382, 13.17], [6.221, 0.1, 9.74], [9.992, 1.498, 7.529], [10.277, 6.548, 11.614], [1.41, 1.772, 5.632], [4.625, 4.703, 9.761], [2.364, 9.515, 6.157], [7.235, 5.285, 6.285], [5.026, 7.048, 12.409], [2.036, 3.083, 11.044], [0.787, 7.895, 9.734], [7.67, 0.583, 10.308], [8.418, 3.206, 11.455], [4.112, 3.984, 8.348], [5.928, 7.349, 8.295], [10.37, 1.303, 5.948], [6.179, 5.139, 9.707], [7.763, 2.228, 10.345], [1.483, 3.366, 7.64], [8.081, 7.023, 9.98], [4.34, 8.821, 10.553], [5.594, 0.952, 13.112], [3.879, 6.09, 10.189], [8.346, 4.826, 5.169], [10.236, 0.995, 19.065], [3.366, 5.245, 23.021], [10.364, 10.494, 23.017], [7.954, 2.873, 20.298], [6.864, 7.772, 22.83], [6.823, 5.368, 19.273], [5.016, 3.547, 20.464], [3.458, 10.382, 20.655], [4.316, 9.028, 16.644], [1.446, 6.33, 21.262], [5.204, 0.725, 21.222], [10.365, 3.771, 24.406], [1.634, 0.763, 21.084], [8.613, 2.477, 24.778], [8.551, 5.538, 21.309], [1.615, 1.107, 23.3], [0.153, 3.449, 17.106], [5.114, 7.729, 24.786], [3.366, 3.769, 24.403], [4.956, 8.763, 20.608], [5.116, 1.106, 23.3], [8.218, 5.734, 16.615], [2.138, 8.815, 20.616], [10.041, 6.053, 18.955], [3.363, 2.518, 22.817], [8.274, 1.6, 18.92], [1.85, 0.867, 17.147], [1.619, 4.917, 24.837], [3.365, 10.491, 23.014], [8.615, 6.363, 23.317], [1.614, 2.477, 24.771], [0.402, 3.464, 19.965], [9.018, 3.841, 16.079], [8.615, 10.174, 24.834], [10.366, 5.247, 23.025], [6.761, 9.855, 20.855], [10.364, 9.026, 24.413], [1.092, 2.392, 18.472], [5.715, 5.455, 16.431], [5.115, 2.476, 24.772], [10.357, 2.522, 22.819], [8.958, 7.479, 18.301], [5.115, 4.916, 24.836], [0.084, 10.038, 20.614], [10.356, 7.774, 22.831], [8.612, 7.73, 24.792], [10.187, 8.963, 18.972], [6.864, 2.52, 22.818], [7.551, 0.436, 14.578], [8.614, 1.11, 23.303], [6.86, 4.333, 20.952], [5.117, 6.358, 23.314], [6.866, 3.769, 24.405], [8.711, 0.139, 21.16], [5.148, 6.274, 21.158], [4.414, 4.121, 18.077], [3.797, 0.625, 16.617], [3.365, 9.025, 24.409], [6.867, 5.245, 23.022], [1.616, 10.172, 24.831], [10.402, 5.171, 20.642], [5.114, 10.172, 24.832], [1.612, 7.73, 24.784], [8.617, 4.918, 24.838], [5.997, 7.104, 19.445], [3.211, 7.065, 20.729], [6.865, 9.024, 24.412], [4.001, 7.423, 18.671], [1.615, 6.36, 23.314], [6.866, 10.492, 23.017], [3.363, 7.77, 22.829], [7.599, 8.139, 19.917], [7.782, 2.836, 17.38], [6.842, 6.431, 16.31], [3.526, 9.982, 18.65], [3.476, 8.627, 17.833], [1.087, 9.39, 14.793], [2.971, 2.586, 19.344], [5.69, 3.252, 16.752], [6.843, 7.488, 17.483], [9.019, 0.764, 14.892], [7.873, 7.104, 12.523], [3.081, 5.088, 19.887], [0.734, 10.004, 13.414], [5.23, 1.551, 17.602], [2.041, 8.303, 17.484], [6.378, 5.329, 13.422], [6.795, 7.205, 14.994], [0.404, 8.91, 12.341], [7.011, 0.174, 19.107], [7.381, 4.275, 13.809], [9.356, 2.228, 14.833], [3.875, 3.848, 19.486], [8.799, 4.755, 14.161], [0.48, 9.462, 16.766], [9.387, 0.262, 16.287], [6.99, 3.53, 15.109], [9.734, 8.02, 16.596], [7.422, 3.123, 12.763]]}, "structure_after_r2SCAN": {"cell_angstrom": [10.5, 10.5, 30.0], "elements": "O Si Si Si O O O Si O O O Si Si O Si O Si Si Si O Si O O Si O O O Si Si O O O O O Si O O Si O O Si O O O O Si O O Si O O O O Si O Si O O O Si Si O O Si O O O O O O O O O O O O O O O Hf O O O Hf O O O Hf O O Hf O Hf O O O O Hf O O O Hf O O Hf O O Hf Hf Hf O O O Hf O Hf O O O O O Hf Hf Hf Hf O O O Hf Hf O O Hf O O O Hf Hf Hf O Hf O O O O P O P O O Zr O P O O P O O O O O O P O P O Zr O O O O", "tags": "001111000001101110010001101001100011101001111100110101001111100011011110122121111112121212212111211222211221211221212212121221111222122211212221111111111111111111111111111", "positions_angstrom": [[3.377, 3.662, 5.839], [4.443, 4.417, 6.823], [6.972, 6.318, 9.009], [3.501, 2.338, 11.347], [9.89, 2.577, 11.879], [2.392, 7.361, 11.783], [4.053, 10.207, 8.288], [3.452, 9.07, 7.285], [10.32, 10.194, 5.653], [0.429, 7.787, 6.936], [9.6, 4.135, 7.151], [6.397, 7.009, 13.302], [4.61, 10.213, 9.828], [0.727, 4.237, 5.195], [4.217, 1.174, 13.966], [3.854, 0.938, 10.596], [0.859, 7.566, 11.313], [1.226, 7.245, 8.284], [0.24, 4.218, 8.269], [4.336, 2.091, 15.357], [5.361, 7.169, 6.767], [0.87, 9.965, 8.108], [9.397, 2.346, 5.162], [8.664, 6.238, 11.368], [0.729, 1.205, 9.989], [4.699, 8.564, 6.381], [7.704, -0.067, 11.844], [9.644, 3.925, 5.564], [10.428, 0.563, 8.783], [1.657, 0.266, 12.91], [8.983, 0.007, 9.431], [4.219, 6.012, 6.7], [7.773, 5.666, 7.795], [6.551, 6.678, 5.775], [0.553, 2.609, 10.749], [4.526, 3.492, 10.869], [10.369, 3.66, 9.703], [0.819, 9.331, 6.608], [3.54, 2.193, 12.944], [2.749, 7.837, 8.123], [1.814, 3.294, 6.042], [8.382, 4.663, 11.168], [9.77, 10.426, 13.676], [6.365, 8.692, 13.387], [3.612, -0.117, 14.715], [3.936, 7.305, 11.227], [6.019, 4.172, 6.43], [0.948, 5.666, 8.381], [6.774, 10.188, 13.151], [6.222, 0.004, 9.728], [9.992, 1.498, 7.529], [10.27, 6.386, 11.552], [1.41, 1.772, 5.632], [4.607, 4.664, 9.771], [2.364, 9.515, 6.157], [7.235, 5.285, 6.285], [5.002, 6.929, 12.386], [2.039, 3.022, 11.118], [0.762, 7.871, 9.73], [7.672, 0.472, 10.296], [8.396, 3.092, 11.454], [4.112, 3.984, 8.348], [5.928, 7.349, 8.295], [10.37, 1.303, 5.948], [6.154, 5.116, 9.702], [7.765, 2.114, 10.34], [1.483, 3.366, 7.64], [8.044, 6.959, 10.03], [4.324, 8.766, 10.561], [5.535, 0.708, 13.146], [3.836, 6.044, 10.173], [8.346, 4.826, 5.169], [9.952, 0.603, 19.065], [3.144, 4.576, 23.074], [10.143, 9.825, 23.071], [7.648, 2.379, 20.248], [6.643, 7.103, 22.884], [6.611, 4.903, 19.256], [4.783, 3.037, 20.372], [3.241, 9.802, 20.723], [4.16, 8.654, 16.67], [1.258, 5.728, 21.316], [4.984, 0.174, 21.258], [10.144, 3.102, 24.46], [1.435, 0.217, 21.117], [8.392, 1.808, 24.831], [8.312, 4.999, 21.336], [1.393, 0.439, 23.353], [-0.003, 3.131, 17.125], [4.893, 7.061, 24.839], [3.144, 3.1, 24.456], [4.783, 8.214, 20.66], [4.895, 0.438, 23.354], [8.029, 5.475, 16.668], [1.971, 8.232, 20.624], [9.808, 5.649, 18.985], [3.142, 1.849, 22.87], [7.991, 1.194, 18.813], [1.71, 0.454, 17.156], [1.397, 4.248, 24.89], [3.143, 9.822, 23.068], [8.394, 5.694, 23.371], [1.393, 1.808, 24.824], [0.174, 3.016, 19.953], [8.89, 3.612, 16.113], [8.394, 9.505, 24.887], [10.144, 4.578, 23.078], [6.564, 9.383, 20.85], [10.143, 8.358, 24.466], [0.858, 1.966, 18.435], [5.533, 5.157, 16.433], [4.894, 1.807, 24.826], [10.136, 1.853, 22.872], [8.756, 7.097, 18.307], [4.894, 4.247, 24.889], [-0.192, 9.65, 20.59], [10.135, 7.105, 22.885], [8.391, 7.062, 24.846], [10.012, 8.542, 18.99], [6.642, 1.851, 22.871], [7.555, 0.229, 14.542], [8.393, 0.441, 23.356], [6.592, 3.87, 20.933], [4.896, 5.69, 23.367], [6.645, 3.1, 24.459], [8.478, -0.346, 21.237], [4.96, 5.688, 21.184], [4.188, 3.693, 17.995], [3.696, 0.26, 16.651], [3.144, 8.356, 24.463], [6.646, 4.576, 23.076], [1.395, 9.503, 24.884], [10.163, 4.702, 20.647], [4.892, 9.503, 24.885], [1.391, 7.062, 24.838], [8.395, 4.249, 24.891], [5.784, 6.643, 19.479], [2.998, 6.502, 20.764], [6.644, 8.356, 24.465], [3.83, 6.99, 18.648], [1.394, 5.691, 23.368], [6.644, 9.823, 23.071], [3.141, 7.101, 22.882], [7.412, 7.658, 19.953], [7.638, 2.538, 17.332], [6.643, 6.154, 16.333], [3.357, 9.544, 18.7], [3.313, 8.213, 17.843], [0.959, 9.063, 14.764], [2.735, 2.149, 19.245], [5.558, 2.94, 16.721], [6.617, 7.168, 17.535], [9.013, 0.577, 14.86], [7.875, 6.891, 12.595], [2.88, 4.627, 19.814], [0.72, 9.766, 13.404], [5.2, 1.173, 17.559], [1.882, 7.901, 17.456], [6.301, 5.136, 13.392], [6.623, 6.954, 15.033], [0.284, 8.737, 12.315], [6.846, -0.322, 19.1], [7.287, 4.077, 13.815], [9.28, 2.053, 14.851], [3.658, 3.384, 19.398], [8.683, 4.568, 14.22], [0.348, 9.067, 16.724], [9.374, 0.009, 16.229], [6.847, 3.297, 15.076], [9.512, 7.719, 16.594], [7.39, 2.955, 12.746]]}, "run_times": ["melt and quench of 2 cells with the learned potential PET-MAD, 64 runs (171 atoms): 2,041 to 5,690 s each on 4 vCPUs (AMD EPYC, Intel Xeon).", "r²SCAN relaxation, 128 runs (171 atoms): 149 to 889 s each on 16 vCPUs (AMD EPYC, Intel Xeon).", "HSE06 single point, 4 runs (171 atoms): 454 to 640 s each on 16 vCPUs (AMD EPYC, Intel Xeon)."]}